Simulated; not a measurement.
{"formula": "C2H8I3NSn", "space_group": "Pna2_1", "property": "band gap under pressure", "method": {"name": "r²SCAN+rVV10, from cells of slightly less and more volume with the shape and atoms relaxed, at 0 K", "program": "dft", "known_error": "In our tests of r²SCAN on nine mostly stiff crystals without moments, the gap's dE/d ln V was on average 1.0 eV from the measured one and its dE/dP 7 meV per GPa, though a soft crystal's error per GPa can be many times that."}, "notes": ["Its molecules, chains or layers are only weakly bound to one another, so the modulus, and any slope per GPa, is rough.", "The slopes leave out spin–orbit coupling, which can change them.", "The remaining notes are on the crystal's structure and ground state.", "The gap in r²SCAN+rVV10 is typically 20 to 30% too narrow, by our tests.", "With spin–orbit coupling a gap in r²SCAN+rVV10 is usually too narrow, so it needn't be nearer the real one than the gap without."], "caution": "Some of these results are doubtful; see the notes after them.", "values": {"gap_slope_with_pressure_meV_per_GPa": -95.8, "gap_slope_with_log_volume_eV": 1.1, "least_direct_gap_slope_with_log_volume_eV": 1.08, "hydrostatic_bulk_modulus_GPa": 11.5}, "structure": {"cell": {"a": 14.314, "b": 8.693, "c": 8.151}, "sites": [["N", "4a", 0.185, 0.0733, 0], ["H", "4a", 0.0621, 0.9463, 0.0379], ["H", "4a", 0.1081, 0.079, 0.7808], ["H", "4a", 0.1581, 0.1769, 0.0385], ["H", "4a", 0.2077, 0.955, 0.7789], ["H", "4a", 0.1376, 0.9595, 0.2122], ["H", "4a", 0.1678, 0.8371, 0.0434], ["H", "4a", 0.2226, 0.1591, 0.7675], ["H", "4a", 0.2538, 0.0735, 0.0366], ["Sn", "4a", 0.0032, 0.508, 0.1976], ["C", "4a", 0.1807, 0.0661, 0.8178], ["C", "4a", 0.1343, 0.9442, 0.08], ["I", "4a", 0.0766, 0.7565, 0.5061], ["I", "4a", 0.1083, 0.2806, 0.4077], ["I", "4a", 0.1702, 0.4941, 0.9122]], "relaxed_in": "r²SCAN+rVV10", "starting_structure": "a measured one from the Crystallography Open Database"}, "ground_state": {"method": "r²SCAN+rVV10", "program": "dft", "energy_above_hull_meV_per_atom": 51, "band_gap_eV": 2.91, "band_gap_with_spin_orbit_eV": 2.78, "magnetic_order": "none"}, "notes_on_the_results": {"notes": ["With 2% less and more volume (steps of 0.02 in ln V), and the shape and atoms relaxed, the pressure changes by +0.25 and −0.21 GPa, which is a bulk modulus of 11.5 GPa. Each 1% of volume changes a by 0.34%, b by 0.43% and c by 0.22%.", "The r²SCAN+rVV10 gap changes by −20 meV when squeezed and by +24 meV when stretched, so dE/d ln V is 1.10 eV and dE/dP is −95.8 meV per GPa.", "The gap stays direct, so the least direct gap has nearly the same slope.", "Its elastic constants didn't settle whether the structure is mechanically stable, and these results are for it with its symmetry kept.", "The remaining notes are on the crystal's structure and ground state.", "The crystal's relaxation moved far from the starting structure.", "The ground state's band edges weren't searched for again with spin–orbit coupling, so its gap with that may be too wide."]}, "run_times": {"this_property": ["r²SCAN+rVV10 relaxation in a fixed cell, 8 runs (60 atoms, 48 k-points): from 41 s (1 step) to 3.8 min (9 steps) on 16 vCPUs (Intel Xeon), summing to 17 min.", "r²SCAN+rVV10 single point with band energies, 3 runs (60 atoms, 12 k-points, bands at 34 k-points): 26 s to 1.9 min each on 16 vCPUs, summing to 3.2 min.", "Together these used 5.3 vCPU-hours."]}}